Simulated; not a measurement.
{"formula": "Ba2PdZn4Ga3", "space_group": "P-4m2", "property": "orbital make-up of the electronic states", "method": {"name": "r²SCAN, with Löwdin's projections of the states", "program": "our DFT code", "known_error": "In our tests on 61 crystals, our DFT code and VASP agreed within 0.05 eV on a centre and 1 point on a share nine times in ten, but another choice of orbitals often changes a share by 10 to 60% of itself, and typically moves a centre by 0.1 eV, or by 0.3 for an early metal's d and 0.7 for a metal's p."}, "notes": ["Our DFT code projects the states on free atoms' orbitals, made orthogonal by Löwdin's method, and our own script averages over energy, so counts and shares are approximate.", "A shell's centre is the mean energy of the middle 80% of its filled states, over all its element's atoms, and its marks are the means around their 10% and 90% points. Its count includes its share of the bonds, so a formally empty shell has one too.", "In our tests against measurement (in arXiv:1505.05245 and arXiv:2007.11150), r²SCAN put the d states of Zn and Cd 1.6 to 3.2 eV too high.", "Energies are from the Fermi level, and states are counted down to −12 eV, or −17 for Ba 5p, Zn 3d, Ga 4s and Ga 4p. A shell may have gaps between its marks, so its centre is a mean and needn't be a level. Weight in a distant band can pull a mark far out, and the centre too.", "Densities of states are of both spins, and are converged to about 5%, except beside narrow peaks and in dips. Those at the Fermi level are averaged over about 0.1 eV, so beside a steep edge they take in its tail.", "The rest of the states lies in shells that aren't named, such as most elements' outer s, or in no orbital, as between the atoms. Most metals' empty p shells aren't projected on, so their neighbours' counts and shares take in part of that weight.", "The empty d shell of Ba is projected on for the shares, and not for the counts.", "The d shell of Ba is wide enough to take in part of the neighbours' states, so its weight at the Fermi level can be too high.", "These states are calculated without spin–orbit coupling, which would split Ba 5p."], "structure": {"cell": {"a": 4.484, "c": 10.793}, "sites": [["Ba", "2g", 0, 0.5, 0.2471], ["Pd", "1a", 0, 0, 0], ["Zn", "1c", 0.5, 0.5, 0.5], ["Zn", "1d", 0, 0, 0.5], ["Zn", "2g", 0, 0.5, 0.8802], ["Ga", "1b", 0.5, 0.5, 0], ["Ga", "2g", 0, 0.5, 0.6267]], "relaxed_in": "r²SCAN", "starting_structure": "a calculated one from the Alexandria database"}, "values": {"filled_shells": {"Ba 5p": {"electrons_per_atom": 6.0, "centre_eV": -13.37, "lower_mark_eV": -13.5, "upper_mark_eV": -12.5}, "Pd 4d": {"electrons_per_atom": 9.6, "centre_eV": -2.74, "lower_mark_eV": -4.0, "upper_mark_eV": -1.7}, "Zn 3d": {"electrons_per_atom": 10.0, "centre_eV": -7.27, "lower_mark_eV": -7.6, "upper_mark_eV": -7.0}, "Ga 4s": {"electrons_per_atom": 1.6, "centre_eV": -6.02, "lower_mark_eV": -8.2, "upper_mark_eV": -2.1}, "Ga 4p": {"electrons_per_atom": 3.2, "centre_eV": -2.06, "lower_mark_eV": -6.4, "upper_mark_eV": -0.3}}, "states_at_the_fermi_level_per_eV_per_atom": 0.45, "mean_states_per_eV_per_atom_in_ranges_from_the_fermi_level": {"−1.5 to 0 eV": 0.5, "−0.3 to 0 eV": 0.43, "0 to 0.3 eV": 0.43, "0 to 1.5 eV": 0.38}, "shares_at_the_fermi_level_percent": {"Ga 4p": 49, "Ba 5d": 27, "Pd 4d": 5, "Ga 4s": 2, "Zn 3d": 1, "the rest": 16}, "states_at_the_fermi_level_per_eV_per_atom_of_its_element": {"Ba 5d": 0.6, "Pd 4d": 0.23, "Zn 3d": 0.013, "Ga 4s": 0.034, "Ga 4p": 0.73}}, "ground_state": {"method": "r²SCAN", "program": "our DFT code", "energy_above_hull_meV_per_atom": 63, "magnetic_order": "none"}, "notes_on_the_results": {"notes": ["Within 1.5 eV of the Fermi level the density of states, per eV and atom and averaged over about 0.1 eV, is highest (0.61) at −0.55 eV. It stays above half of that from −1.83 to +1.23 eV, which reaches beyond those 1.5 eV. Within 1.5 eV of the Fermi level it is lowest (0.30) at the upper end of that range."]}, "run_times": {"this_property": ["Our DFT code, r²SCAN single point with density of states, 2 runs (10 atoms, 256 k-points, 1,350-point k-mesh for the density of states): 35 to 38 s each on 16 vCPUs (AMD EPYC).", "Of these, the runs added for the analysis of the shells (methods run: r²SCAN) used 10 vCPU-minutes.", "Of these, the runs added for the analysis of the Fermi level (methods run: r²SCAN) used 9.3 vCPU-minutes.", "A calculation may also rest on runs that weren't added for it."]}}